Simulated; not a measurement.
{"material": "HfO2 with Y on 6.25% of the cation sites and Ta on 6.25% of the cation sites, stress-free", "series": ["Fluorite oxides with 2 Y on cation sites and 2 Ta on cation sites, in a cell of 32 formula units, stress-free: the host changes", "HfO2 with 2 X on cation sites and 2 Ta on cation sites, in a cell of 32 formula units, stress-free: the element X changes", "HfO2 with 2 Y on cation sites and 2 X on cation sites, in a cell of 32 formula units, stress-free: the element X changes", "HfO2 with n Y on cation sites and n Ta on cation sites, in a cell of 32 formula units, stress-free: the number n changes"], "method": "Plane-wave PAW DFT in our DFT code, with static nuclei, in a neutral periodic cell of 32 formula units, Hf28Y2Ta2O64. Structures were searched with the learned potential PET-MAD, which also proposed the steps, and relaxed on r²SCAN+rVV10's forces at the k-point (¼, ¼, ¼). Values in r²SCAN, PBEsol and LDA are each relaxed again in that functional, on its own lattice, and HSE06's are single points on the r²SCAN+rVV10 structures. Energies, gaps and charges are taken on four k-points that include Γ, after a search for lower electronic states, which also tries spin in the main method, and in the others if the gap is narrow. A gap is between the last filled and the first empty level there, a defect's included. The smooth cutoff is centred at 570 eV, or 510 eV in HSE06. The cell's edges are free and its angles held. The polar phase's long axis is a, its polar and spacer layers alternate along b, and its polar axis is c. Space groups are those of the pure oxides. The starting state was tested for a plateau by relaxing its atoms further, towards 0.001 eV/Å, and then its cell if they moved, and any fall of over 0.5 meV per formula unit was kept. The reversed states and any minimum on a route weren't tested so. The cations are in one fixed quasi-random arrangement. Coordinations are Hoppe's effective ones, with their weighted bond lengths. The dopants' and vacancies' sites aren't searched again in the reversed state, so it can differ in energy. Uniform reversal is a climbing elastic band on which the rows of anions along c are held in step, as is the ions' net shift along a and b. The atoms are otherwise free. A barrier is its top over the starting state. That top wasn't tested for a second unstable direction, so a lower way may lie beside it. The polarisation is half the charge that a reversal moves along c, by Berry phases. Those phases, and the images' and the reversed state's energies, are at (¼, ¼, ¼). The steepest slope is the field along c at which the band's own path would run downhill throughout. Nothing is relaxed in a field, so it only estimates the intrinsic coercive field. Real films switch by nuclei and moving walls, at lower fields. The free path holds no atoms, and its barrier depends on the cell's size. It was searched with PET-MAD, on which its way between the saddles rests. The other methods have only the saddle that is highest in the main one.", "known_errors": ["The checks against measurements give mean differences, for r²SCAN+rVV10 unless another method is named. Our marks were set beforehand. A value's is in brackets, and changes between compositions or stresses have to be within 50% of their size, with 80% going the right way.", "The polarisation by the tetragonal route, against spontaneous ones inferred from Y-doped HfO2 films: 12% off on 3 values (mark 20%). This met our marks.", "That polarisation, against √3 times the remanent one of (111) HfO2 films with Ce, Y or Zr: 2.1 times as large on 5 values (mark 20%); the changes are 46% off; 2 of 2 go the right way. This missed our marks. A remanent value counts only the part of a film that is polar and switches.", "The steepest slope of a uniform reversal's energy against its polarisation, on the route where it's least, against the coercive fields along c of (111) HfO2 films with Ce, Y or Zr: 7.7 times as large on 5 values (mark 50%). This missed our marks. Films switch by nuclei and moving walls.", "Barriers have no measured values. Other dopants weren't checked, nor the effects of vacancies or strain.", "VASP's r²SCAN+rVV10 differs by 4% on 22 barriers (of 74 meV per formula unit on average).", "In undoped crystals, on 24 barriers (of 106 meV per formula unit on average), the differences from the RPA are 5% for r²SCAN+rVV10, 7% for r²SCAN, 5% for PBEsol, 9% for LDA and 12% for HSE06.", "The free path is searched twice, the second time harder, and the lower sound one is kept. ", "Our DFT code warns that the Berry phases' mesh is coarse, but 2×2×4 k-points changed 15 polarisations by 0.3% at most.", "Another quasi-random arrangement of the dopants changed 48 uniform barriers by 11% on average, and 37 meV per formula unit at most."], "starting_state": {"r²SCAN+rVV10": {"a_b_c_A": [5.239, 5.03, 5.055], "volume_per_cation_site_A3": 33.3, "by_element": {"Y": {"coordination": 6.8, "bond_A": 2.256, "bader_charge_e": 2.25}, "Hf": {"coordination": 6.8, "bond_A": 2.132, "bader_charge_e": 2.73}, "Ta": {"coordination": 6.6, "bond_A": 2.045, "bader_charge_e": 3.04}, "O": {"coordination": 3.4, "bond_A": 2.129, "bader_charge_e": -1.36}}, "mean_anion_shifts_from_fluorite_A": {"tetragonal_along_a": 0.351, "polar_along_c": 0.285, "antipolar_along_c": 0.283}}, "gap_eV": {"r²SCAN+rVV10": 4.24, "HSE06": 5.39}}, "uniform_reversal": {"by the tetragonal structure": {"motion": "The threefold oxygens go back through their fluorite sites, and the same layers end polar.", "barrier_meV_per_formula_unit": {"r²SCAN+rVV10": 69.5, "r²SCAN": 68.0, "PBEsol": 65.1, "LDA": 64.3, "HSE06": 64.5}, "polarisation_uC_per_cm2": {"r²SCAN+rVV10": 53.5, "r²SCAN": 51.4, "PBEsol": 53.8, "LDA": 56.3}, "steepest_slope_as_a_field_there_and_back_MV_per_cm": {"r²SCAN+rVV10": [16.3, 17.1], "r²SCAN": [15.8, 16.5], "PBEsol": [16.2, 16.9], "LDA": [16.1, 16.8]}, "reversed_state's_energy_meV_per_formula_unit": {"r²SCAN+rVV10": -3.5, "r²SCAN": -3.5, "PBEsol": -3.3, "LDA": -3.4}, "r²SCAN+rVV10": {"band": "It began as a straight one by the undistorted tetragonal structure, since a band by way of the relaxed tetragonal minimum was higher.", "anions'_mean_travel_against_the_cations_A": 0.57, "effective_charge_of_an_anion_over_that_travel_e": -1.95, "images": {"charge_switched_uC_per_cm2": [0.0, 6.9, 13.8, 20.8, 28.3, 35.2, 53.1, 72.3, 79.2, 86.3, 93.3, 100.1, 107.1], "energy_meV_per_formula_unit": [0.0, 8.5, 29.0, 51.7, 66.3, 69.4, 63.5, 68.9, 65.3, 50.2, 26.5, 5.3, -3.5], "largest_force_left_eV_per_A": 0.03}}, "top": {"r²SCAN+rVV10": {"a_b_c_A": [5.208, 5.067, 5.059], "volume_per_cation_site_A3": 33.38, "by_element": {"Y": {"coordination": 7.4, "bond_A": 2.291, "bader_charge_e": 2.26}, "Hf": {"coordination": 6.4, "bond_A": 2.127, "bader_charge_e": 2.74}, "Ta": {"coordination": 5.1, "bond_A": 1.976, "bader_charge_e": 3.02}, "O": {"coordination": 3.1, "bond_A": 2.123, "bader_charge_e": -1.36}}, "mean_anion_shifts_from_fluorite_A": {"tetragonal_along_a": 0.286, "polar_along_c": 0.089, "antipolar_along_c": 0.06}}, "gap_eV": {"r²SCAN+rVV10": 4.39, "HSE06": 5.55}}}, "with the layers changing roles": {"motion": "The spacer layers turn polar as the polar ones turn into spacers. Halfway is the Pbcn structure, or the tetragonal one where the antipolar shift vanishes.", "barrier_meV_per_formula_unit": {"r²SCAN+rVV10": 81.3, "r²SCAN": 54.0, "PBEsol": 79.4, "LDA": 125.3, "HSE06": 41.9}, "HSE06_along_the_band": {"about": "The r²SCAN+rVV10 top is image 4, where the start is 0. HSE06 was run on each inner image whose r²SCAN+rVV10 energy over the start is positive and exceeds 80% of HSE06's at that top, and its highest counts as its top. Its own path wasn't relaxed.", "energy_by_image_meV_per_formula_unit": {"2": 29.5, "3": 41.9, "4": 36.7, "5": 13.8, "6": -7.0, "7": 12.3, "8": 35.6, "9": 40.4, "10": 28.2}}, "another_way": "In r²SCAN+rVV10 this band keeps an antipolar shift halfway, as the Pbcn structure does. A second band to the same state, begun by the tetragonal structure, has a barrier of 70.6 meV per formula unit. So this route's other values aren't for the lowest way to that state.", "polarisation_uC_per_cm2": {"r²SCAN+rVV10": 53.7, "r²SCAN": 51.5, "PBEsol": 53.9, "LDA": 56.4}, "steepest_slope_as_a_field_there_and_back_MV_per_cm": {"r²SCAN+rVV10": [15.2, 15.2], "r²SCAN": [15.7, 17.0], "PBEsol": [15.0, 14.9], "LDA": [19.4, 19.4]}, "reversed_state's_energy_meV_per_formula_unit": {"r²SCAN+rVV10": -1.8, "r²SCAN": -1.9, "PBEsol": -1.6, "LDA": -1.6}, "antipolar_shift_near_halfway_A": {"r²SCAN+rVV10": 0.4, "r²SCAN": 0.4, "PBEsol": 0.4, "LDA": 0.39}, "r²SCAN+rVV10": {"anions'_mean_travel_against_the_cations_A": 0.571, "effective_charge_of_an_anion_over_that_travel_e": -1.95, "images": {"charge_switched_uC_per_cm2": [0.0, 10.1, 20.9, 30.5, 40.3, 48.6, 53.6, 58.9, 67.1, 76.7, 86.3, 97.3, 107.3], "energy_meV_per_formula_unit": [0.0, 15.1, 48.7, 72.5, 81.3, 72.6, 62.4, 71.4, 80.1, 71.3, 47.6, 13.5, -1.8], "largest_force_left_eV_per_A": 0.05}}, "top": {"r²SCAN+rVV10": {"a_b_c_A": [5.527, 5.003, 5.129], "volume_per_cation_site_A3": 35.46, "by_element": {"Y": {"coordination": 6.1, "bond_A": 2.243, "bader_charge_e": 2.26}, "Hf": {"coordination": 5.8, "bond_A": 2.086, "bader_charge_e": 2.74}, "Ta": {"coordination": 5.6, "bond_A": 1.985, "bader_charge_e": 3.05}, "O": {"coordination": 2.9, "bond_A": 2.084, "bader_charge_e": -1.36}}, "mean_anion_shifts_from_fluorite_A": {"tetragonal_along_a": 0.486, "polar_along_c": 0.081, "antipolar_along_c": 0.319}}, "gap_eV": {"r²SCAN+rVV10": 4.67, "HSE06": 5.83}}}, "across the cation planes": {"motion": "The threefold oxygens go on through a plane of cations, by the Pbcm structure. That moves charge the opposite way to the other two routes.", "barrier_meV_per_formula_unit": {"r²SCAN+rVV10": 160.4, "r²SCAN": 173.2, "PBEsol": 162.2, "LDA": 159.3, "HSE06": 190.8}, "polarisation_uC_per_cm2": {"r²SCAN+rVV10": 67.9, "r²SCAN": 69.4, "PBEsol": 67.8, "LDA": 67.4}, "steepest_slope_as_a_field_there_and_back_MV_per_cm": {"r²SCAN+rVV10": [17.5, 17.5], "r²SCAN": [18.7, 18.6], "PBEsol": [18.3, 18.3], "LDA": [18.5, 18.6]}, "reversed_state's_energy_meV_per_formula_unit": {"r²SCAN+rVV10": 0.3, "r²SCAN": 0.4, "PBEsol": 0.2, "LDA": 0.1}, "r²SCAN+rVV10": {"anions'_mean_travel_against_the_cations_A": 0.693, "effective_charge_of_an_anion_over_that_travel_e": -2.04, "images": {"charge_switched_uC_per_cm2": [0.0, 8.0, 18.8, 33.1, 49.7, 67.7, 86.0, 102.5, 116.6, 127.8, 135.9], "energy_meV_per_formula_unit": [0.0, 10.3, 44.0, 95.2, 141.8, 160.2, 141.7, 96.2, 45.7, 10.9, 0.3], "largest_force_left_eV_per_A": 0.03}}, "top": {"r²SCAN+rVV10": {"a_b_c_A": [5.263, 4.985, 4.959], "volume_per_cation_site_A3": 32.53, "by_element": {"Y": {"coordination": 6.6, "bond_A": 2.265, "bader_charge_e": 2.24}, "Hf": {"coordination": 6.2, "bond_A": 2.117, "bader_charge_e": 2.72}, "Ta": {"coordination": 5.8, "bond_A": 1.998, "bader_charge_e": 3.02}, "O": {"coordination": 3.0, "bond_A": 2.101, "bader_charge_e": -1.35}}, "mean_anion_shifts_from_fluorite_A": {"tetragonal_along_a": 0.368, "polar_along_c": 0.619, "antipolar_along_c": 0.619}}, "gap_eV": {"r²SCAN+rVV10": 4.26, "HSE06": 5.29}}}}, "easiest_uniform_route": {"r²SCAN+rVV10": "by the tetragonal structure or with the layers changing roles (within 2 meV)", "r²SCAN": "with the layers changing roles", "note": "r²SCAN+rVV10 counts the second band with the layers changing roles. The other methods have only the first bands."}, "lowest_free_path_found": {"search": "PET-MAD relaxed 14 paths, towards 3 reversed states. The one that was kept, by its r²SCAN+rVV10 top, began as the route across the cation planes, taken by single rows of oxygen. It has 5 high summits in PET-MAD, of which r²SCAN+rVV10 refined 1. No path began from the second, lower band with the layers changing roles, which might have led to a lower one.", "barrier_meV_per_formula_unit": {"r²SCAN+rVV10": 56.6, "PBEsol": 56.4, "LDA": 56.4}, "PET-MAD": {"deepest_well_on_the_way_under_both_polar_states_meV_per_formula_unit": 14}, "r²SCAN+rVV10": {"barrier_eV_per_cell": 1.81, "barrier_over_the_lowest_uniform_one": 0.81, "rows_of_oxygen_at_the_top": {"under a fifth of the way": 5, "on their way": 3, "over four fifths of the way": 0}}, "top": {"r²SCAN+rVV10": {"a_b_c_A": [5.232, 5.005, 5.05], "volume_per_cation_site_A3": 33.06, "by_element": {"Y": {"coordination": 6.7, "bond_A": 2.259, "bader_charge_e": 2.25}, "Hf": {"coordination": 6.7, "bond_A": 2.131, "bader_charge_e": 2.73}, "Ta": {"coordination": 6.2, "bond_A": 2.023, "bader_charge_e": 3.03}, "O": {"coordination": 3.3, "bond_A": 2.124, "bader_charge_e": -1.36}}, "mean_anion_shifts_from_fluorite_A": {"tetragonal_along_a": 0.353, "polar_along_c": 0.443, "antipolar_along_c": 0.447}}, "gap_eV": {"r²SCAN+rVV10": 4.16, "HSE06": 5.28}}}, "changes": {"from": "HfO2, stress-free", "the barrier to uniform reversal by the tetragonal structure, in meV per formula unit": {"r²SCAN+rVV10": -16.1, "r²SCAN": -16.6, "PBEsol": -14.7, "LDA": -14.6, "HSE06": -15.7, "methods_agree_on_the_sign": "yes"}, "the barrier to uniform reversal with the layers changing roles, in meV per formula unit": {"r²SCAN+rVV10": -11.5, "r²SCAN": -11.5, "PBEsol": -10.9, "LDA": -9.3, "HSE06": -10.1, "methods_agree_on_the_sign": "yes"}, "the barrier to uniform reversal across the cation planes, in meV per formula unit": {"r²SCAN+rVV10": -7.3, "r²SCAN": -8.8, "PBEsol": -8.3, "LDA": -6.9, "HSE06": -9.3, "methods_agree_on_the_sign": "yes"}, "the barrier on the lowest free path found, in meV per formula unit": {"r²SCAN+rVV10": -4.3, "PBEsol": -3.6, "LDA": -3.3, "methods_agree_on_the_sign": "yes"}, "the polarisation that reverses by the tetragonal structure, in μC/cm²": {"r²SCAN+rVV10": -0.4, "r²SCAN": -0.8, "PBEsol": -0.6, "LDA": -0.6, "methods_agree_on_the_sign": "yes"}, "the polarisation that reverses across the cation planes, in μC/cm²": {"r²SCAN+rVV10": -0.3, "r²SCAN": 0.1, "PBEsol": 0.1, "LDA": 0.0, "methods_agree_on_the_sign": "too close to tell"}}, "r²SCAN+rVV10_structure_at_the_top_by_the_tetragonal_structure": {"cell_A": [[10.417, 0.0, 0.0], [0.0, 10.134, 0.0], [0.0, 0.0, 10.117]], "fractional_positions": {"Y": "0.0051 0.0010 0.0167; 0.5042 0.4944 0.5159", "Hf": "0.0054 0.0048 0.5118; 0.9923 0.2505 0.2628; 0.9994 0.2488 0.7628; 0.0012 0.5022 0.0130; 0.0046 0.5028 0.5132; 0.9955 0.7498 0.2636; 0.9935 0.7487 0.7634; 0.2459 0.0041 0.2597; 0.2419 0.0023 0.7605; 0.2579 0.2428 0.0061; 0.2561 0.2482 0.5115; 0.2422 0.5020 0.7631; 0.2586 0.7512 0.0166; 0.2527 0.7496 0.5106; 0.5065 0.0029 0.0150; 0.5027 0.9993 0.5121; 0.5011 0.2469 0.2666; 0.4969 0.2440 0.7621; 0.5028 0.5038 0.0122; 0.5037 0.7491 0.2621; 0.7466 0.0052 0.2638; 0.7524 0.0003 0.7666; 0.7547 0.2494 0.0126; 0.7560 0.2474 0.5197; 0.7423 0.5027 0.2626; 0.7495 0.4991 0.7633; 0.7557 0.7549 0.0136; 0.7554 0.7441 0.5104", "Ta": "0.2436 0.5000 0.2607; 0.4931 0.7464 0.7597", "O": "0.1488 0.1365 0.1452; 0.1022 0.1402 0.3930; 0.1479 0.1271 0.6370; 0.1148 0.1394 0.8862; 0.0876 0.3917 0.1596; 0.1610 0.3943 0.3976; 0.0994 0.3786 0.6449; 0.1573 0.3875 0.9039; 0.1570 0.6226 0.1430; 0.1008 0.6363 0.3917; 0.1477 0.6282 0.6391; 0.0976 0.6324 0.8926; 0.1104 0.8707 0.1584; 0.1611 0.8944 0.4092; 0.0892 0.8837 0.6538; 0.1632 0.8799 0.8990; 0.3972 0.1330 0.1376; 0.3530 0.1059 0.3950; 0.3972 0.1227 0.6383; 0.3577 0.1059 0.8915; 0.3328 0.3827 0.1474; 0.3971 0.3522 0.3955; 0.3473 0.3698 0.6536; 0.4105 0.3556 0.9070; 0.4012 0.6289 0.1398; 0.3421 0.6111 0.3839; 0.3951 0.6317 0.6475; 0.3482 0.6114 0.8941; 0.3551 0.8816 0.1433; 0.4100 0.8524 0.4061; 0.3415 0.8681 0.6528; 0.4163 0.8527 0.9000; 0.6451 0.1288 0.1404; 0.6013 0.1267 0.3908; 0.6485 0.1158 0.6382; 0.6044 0.1403 0.8950; 0.5854 0.3867 0.1556; 0.6595 0.3740 0.3962; 0.6093 0.3673 0.6581; 0.6600 0.3995 0.9131; 0.6502 0.6280 0.1349; 0.6091 0.6346 0.3862; 0.6483 0.6312 0.6480; 0.5917 0.6446 0.8895; 0.6013 0.8810 0.1505; 0.6582 0.8858 0.4050; 0.5839 0.8737 0.6576; 0.6573 0.8956 0.9071; 0.8878 0.1303 0.1451; 0.8520 0.1150 0.3952; 0.9005 0.1223 0.6406; 0.8533 0.1266 0.8854; 0.8411 0.3739 0.1495; 0.9097 0.3615 0.4073; 0.8514 0.3695 0.6518; 0.9079 0.3665 0.9011; 0.9014 0.6262 0.1387; 0.8538 0.6136 0.3909; 0.8981 0.6204 0.6397; 0.8466 0.6180 0.8928; 0.8490 0.8708 0.1532; 0.9095 0.8618 0.4044; 0.8380 0.8672 0.6478; 0.8975 0.8631 0.8931"}}, "run_times": ["tighter r²SCAN+rVV10 relaxations of the phases in our DFT code, 14 runs (96 atoms): 68 to 459 s each on 8 vCPUs (AMD EPYC, Intel Xeon).", "one route's r²SCAN+rVV10 relaxations and elastic bands in our DFT code, with starts and steps from PET-MAD, 5 runs (96 atoms): 664 to 1,675 s each on 8 vCPUs (AMD EPYC).", "a search for paths with PET-MAD, and its r²SCAN+rVV10 saddles in our DFT code, 2 runs (96 atoms): 1,268 to 2,143 s each on 16 vCPUs (AMD EPYC).", "r²SCAN+rVV10 single points in our DFT code, with a search for lower electronic states and Bader charges (96 atoms): 1,217 s on 16 vCPUs (AMD EPYC).", "the phases, bands and saddle relaxed again in r²SCAN, in our DFT code, with steps from PET-MAD (96 atoms): 1,803 s on 8 vCPUs (Intel Xeon).", "tighter r²SCAN relaxations of the phases in our DFT code (96 atoms): 1,821 s on 8 vCPUs (Intel Xeon).", "r²SCAN single points in our DFT code, with a search for lower electronic states (96 atoms): 653 s on 16 vCPUs (AMD EPYC).", "the phases, bands and saddle relaxed again in PBEsol, in our DFT code, with steps from PET-MAD (96 atoms): 1,385 s on 8 vCPUs (AMD EPYC).", "tighter PBEsol relaxations of the phases in our DFT code (96 atoms): 746 s on 8 vCPUs (Intel Xeon).", "PBEsol single points in our DFT code, with a search for lower electronic states (96 atoms): 121 s on 16 vCPUs (AMD EPYC).", "the phases, bands and saddle relaxed again in LDA, in our DFT code, with steps from PET-MAD (96 atoms): 2,044 s on 8 vCPUs (AMD EPYC).", "tighter LDA relaxations of the phases in our DFT code (96 atoms): 321 s on 8 vCPUs (AMD EPYC).", "LDA single points in our DFT code, with a search for lower electronic states (96 atoms): 308 s on 16 vCPUs (Intel Xeon Platinum 8259CL).", "HSE06 single points in our DFT code, with a search for lower electronic states (96 atoms): 84 s on one H200.", "r²SCAN+rVV10 single points in our DFT code, with a search for lower electronic states and Berry phases (96 atoms): 964 s on 16 vCPUs (AMD EPYC).", "r²SCAN single points in our DFT code, with a search for lower electronic states and Berry phases (96 atoms): 1,594 s on 16 vCPUs (AMD EPYC).", "PBEsol single points in our DFT code, with a search for lower electronic states and Berry phases (96 atoms): 424 s on 16 vCPUs (AMD EPYC).", "LDA single points in our DFT code, with a search for lower electronic states and Berry phases (96 atoms): 409 s on 16 vCPUs (AMD EPYC).", "r²SCAN+rVV10 single points in our DFT code, with a search for lower electronic states, 3 runs (96 atoms): 133 to 190 s each on 16 vCPUs (AMD EPYC).", "HSE06 single points in our DFT code, with a search for lower electronic states (96 atoms): 101 s on one H100."]}